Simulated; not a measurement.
{"subject": "A step of wet etching: the Ge–Cl bond of Ge(OH)₃–Cl, attacked in water by H₃O⁺ (hydrolysis), with 3 further water molecules", "context": "The molecule can be a dissolved product of etching. The etchant is met in acid baths. Clusters and etchants are crossed systematically, so this needn't be a workable etch, and one step's rate isn't a film's etch rate.", "cluster_smiles": "[OH][Ge:1]([OH])([OH])[Cl:2]", "etchant_smiles": "[OH3+:3]", "numbered_atoms": "1 is the centre, 2 leaves it, and 3 or an atom like it attacks. Protons on N, O, S and halogens are free to move, so the names are of the starting forms.", "total_charge": 1, "method": {"search": "A learned potential (OrbMol-v2), with a correction for the solvent that we fitted to DFT, searched at random for the complexes, intermediates and saddles, with protons passing directly or by way of the other molecules. It kept only paths on which the named etchant breaks the named bond, though a water may bind the centre too, and which leave the cluster's other bonds whole. So an attack by another of the molecules, on another bond or on a capping group may be faster. Most of that search ran on a quicker network that we taught to copy the potential, which then refined the lowest. All structures are closed shells, so no path by way of radicals, or of the solid's own electrons and holes, was searched.", "structures_and_vibrations": "B3LYP-D4 in PySCF, in a C-PCM continuum of water with SMD's radii (but at least 2 Å for metals), then converged the lowest candidates, followed each saddle downhill to both its ends by relaxations in short steps, and gave the vibrations, by differences of its forces. Its basis is def2-SVP on H to F, and def2-TZVP on heavier atoms without the main groups' f functions, with diffuse functions on N, chalcogens and halogens. Every structure, vibration and energy here is from DFT or beyond. ", "energies": "Final energies are single points by PySCF, in the def2-TZVPD basis with density fitting, in SMD's continuum of water at 25 °C, with SMD18's radii for Br and I and at least 2 Å for each metal. Elements past Kr have def2's scalar-relativistic core potentials, and there is no other relativity, no spin–orbit coupling and no counterpoise correction. The second continuum is C-PCM, with 1.2 times the van der Waals radii (1.32 Å for H, and at least 2.4 Å for metals) and no surface tensions. The values in a vacuum are on the same structures. There most ions with two or more negative charges don't bind their last electrons, which only the basis holds in. CCSD(T) is a composite estimate of its basis limit in a vacuum, with ωB97M-V's solvation energy added: Hartree–Fock in quadruple zeta, MP2's correlation extrapolated from triple and quadruple zeta (both by PySCF), and Psi4's DLPNO-CCSD(T) less its local MP2 in triple zeta, with its normal cut-offs, but for a tight one on pairs and looser ones on triples. The bases are jun-cc-pV(n+d)Z for H, B to F and Al to Cl, cc-pwCVnZ for the d block, and aug-cc-pwCVnZ less its highest diffuse shell for the heavier p block, with core potentials from Cu on. The d block's outer cores and the heavier p block's d shells are correlated, and other cores are frozen. On 14 small reactions of ours, the local approximation was 0.014 eV (0.6% of their mean size) from canonical CCSD(T) on average, and at most 0.04 eV (3%), and bound every complex a little too weakly.", "charges_and_bond_orders": "Charges, Wiberg's bond orders (both in intrinsic atomic orbitals) and frontier levels are ωB97M-V's in SMD. Atoms are numbered by their lines in that point's own structure, and angles are in degrees.", "free_energies": "A free energy adds to each method's energy the zero-point and thermal terms of a rigid rotor and harmonic oscillator, with Grimme's free-rotor entropy for soft modes, at 1 mol/L. Each state is the lowest arrangement that was found for it, with no symmetry number or entropy of conformers, so values are for one bond. Changes of conformer and of hydrogen bonds, the moves of protons away from an intermediate's centre or within the reactants' and products' complexes, and a metal's uptake of water are all taken to be fast.", "barriers_and_rates": "The barrier is the largest rise in free energy along the path, from the separate reactants, their complex, or any intermediate that is reached before that rise's top. B3LYP-D4, with estimated thermal terms, judges which minima off the path are so reached. But where such a minimum seemed deep enough to raise the barrier, and its way in lay within about 30 kJ/mol of that top, ωB97M-V at 25 °C settles it for all methods. Every method's barrier is along the path that is lowest by ωB97M-V, which needn't be its own lowest. Rates are Eyring's, with no tunnelling or recrossing. The continuum is that of pure water at 25 °C at every temperature, which is a rough stand-in for a hot or concentrated bath, and its own entropy is counted in the energy. Bringing molecules together costs a gas's entropy here, so a barrier from the separate reactants probably grows too fast with temperature, by roughly 15 kJ/mol in 100 K, and these rates give no reliable activation energy."}, "known_errors": "These calculations missed their check against measurements, in every method. On 31 measured rates of molecules in water, ωB97M-V's barriers are 13 kJ/mol (17%) off on average, which is over a hundredfold in rate. It orders 49 of 53 clearly different pairs of molecules' rates rightly, but its differences are about as far off as the measured ones are large. Against 19 etch rates of Si, Ge and their compounds, each taken as one site's barrier, it's 27 kJ/mol (30%) off, and orders only 16 of 21 clear pairs rightly, so it doesn't predict selectivities. Its 22 activation energies are 30 kJ/mol (51%) too low on average. No molecule tested an oxidation, fluoride's attack on Si, or any bond of Si or Ge but Si–O, and nothing tested HfO₂, ZrO₂, a low-k film or any III–V compound but AlN. H₃O⁺ has to stay beside the bond, and one of its own few waters attacks, so its barrier is probably higher than in a bath. Water's own path also runs in such a bath, so a barrier above water's doesn't mean that this etchant slows the step. In our own tests, three new searches in place of the one, with an earlier and less thorough way of following them up, moved 102 barriers by 4 kJ/mol (6%) on average, 13 of them by over 10, and by at most 26. Converging and vibrating the structures again in a triple-zeta basis on every atom moved 21 smaller cases' barriers by 1.2 kJ/mol (1.4%) on average, and by at most 4. The forces leave out the grid's response. Adding it, on a finer grid, moved 34 structures' free energies by 0.3 kJ/mol on average (0.4% of a typical barrier), and by at most 3.", "separate_reactants": {"about": "The zero of every level is the cluster alone at 1 mol/L, and the etchant together with its waters at 1 mol/L, each in the continuum.", "cluster": {"centre": "Ge2", "centre's_charge": 1.64, "centre's_neighbours": [{"atoms": "Ge2–Cl5", "group": "Cl, which leaves", "length_ang": 2.171, "bond_order": 0.84, "charge": -0.35, "hydrogen_bonds_accepted": 0}, {"atoms": "Ge2–O1", "group": "OH", "length_ang": 1.762, "bond_order": 0.8, "charge": -0.85, "hydrogen_bonds_accepted": 0, "angle_from_the_leaving_atom": 112}, {"atoms": "Ge2–O3", "group": "OH", "length_ang": 1.767, "bond_order": 0.79, "charge": -0.86, "hydrogen_bonds_accepted": 0, "angle_from_the_leaving_atom": 110}, {"atoms": "Ge2–O4", "group": "OH", "length_ang": 1.772, "bond_order": 0.78, "charge": -0.86, "hydrogen_bonds_accepted": 0, "angle_from_the_leaving_atom": 109}], "highest_filled_eV": -11.541, "lowest_empty_eV": 0.35}, "etchant_with_its_waters": {"molecules": "H₃O⁺ + 3 H₂O", "highest_filled_eV": -12.24, "imaginary_modes_counted_as_real_per_cm": ["30i"]}}, "mechanism": "associative: the centre takes a new group, and the bond breaks afterwards", "lowest_path_found": [{"point": "the reactants' complex", "molecules": "GeH₃O₃Cl + H₃O⁺ + 3 H₂O", "energy_without_thermal_terms_by_ωB97M-V_kJ_per_mol": -39.7, "centre": "Ge2", "centre's_charge": 1.64, "centre's_neighbours": [{"atoms": "Ge2–Cl5", "group": "Cl, which leaves", "length_ang": 2.159, "bond_order": 0.87, "charge": -0.33, "hydrogen_bonds_accepted": 0}, {"atoms": "Ge2–O1", "group": "OH", "length_ang": 1.779, "bond_order": 0.75, "charge": -0.83, "hydrogen_bonds_accepted": 1, "angle_from_the_leaving_atom": 110}, {"atoms": "Ge2–O3", "group": "OH", "length_ang": 1.774, "bond_order": 0.76, "charge": -0.82, "hydrogen_bonds_accepted": 1, "angle_from_the_leaving_atom": 110}, {"atoms": "Ge2–O4", "group": "OH", "length_ang": 1.753, "bond_order": 0.83, "charge": -0.87, "hydrogen_bonds_accepted": 0, "angle_from_the_leaving_atom": 106}]}, {"point": "saddle 1", "what": "Between the two ends of its descents, Ge2–O7 forms.", "unstable_mode_per_cm": "63i", "that_mode_mostly_changes": ["Ge2–O7"], "free_energy_at_25_C_kJ_per_mol": {"ωB97M-V": 45.8, "PBE0-D3(BJ)": 47.1, "r²SCAN-D4": 43.9, "LC-ωPBE-D3(BJ)": 51.6}, "energy_without_thermal_terms_by_ωB97M-V_kJ_per_mol": -25.6, "centre": "Ge2", "centre's_charge": 1.62, "centre's_neighbours": [{"atoms": "Ge2–Cl5", "group": "Cl, which leaves", "length_ang": 2.173, "bond_order": 0.84, "charge": -0.35, "hydrogen_bonds_accepted": 0}, {"atoms": "Ge2–O1", "group": "OH", "length_ang": 1.777, "bond_order": 0.77, "charge": -0.82, "hydrogen_bonds_accepted": 1, "angle_from_the_leaving_atom": 101}, {"atoms": "Ge2–O3", "group": "OH", "length_ang": 1.793, "bond_order": 0.71, "charge": -0.81, "hydrogen_bonds_accepted": 1, "angle_from_the_leaving_atom": 105}, {"atoms": "Ge2–O4", "group": "OH", "length_ang": 1.767, "bond_order": 0.8, "charge": -0.84, "hydrogen_bonds_accepted": 0, "angle_from_the_leaving_atom": 101}, {"atoms": "Ge2–O7", "group": "OH₂", "length_ang": 2.665, "bond_order": 0.11, "charge": -0.77, "hydrogen_bonds_accepted": 0, "angle_from_the_leaving_atom": 175}]}, {"point": "intermediate 1", "what": "an adduct", "molecules": "GeH₅O₄Cl + H₃O⁺ + 2 H₂O", "free_energy_at_25_C_kJ_per_mol": {"ωB97M-V": 42.5, "PBE0-D3(BJ)": 43.0, "r²SCAN-D4": 36.3, "LC-ωPBE-D3(BJ)": 48.7, "ωB97M-V in C-PCM": 48.8}, "energy_without_thermal_terms_by_ωB97M-V_kJ_per_mol": -39.2, "centre": "Ge2", "centre's_charge": 1.61, "centre's_neighbours": [{"atoms": "Ge2–Cl5", "group": "Cl, which leaves", "length_ang": 2.273, "bond_order": 0.7, "charge": -0.45, "hydrogen_bonds_accepted": 0}, {"atoms": "Ge2–O1", "group": "OH", "length_ang": 1.795, "bond_order": 0.73, "charge": -0.83, "hydrogen_bonds_accepted": 1, "angle_from_the_leaving_atom": 93}, {"atoms": "Ge2–O3", "group": "OH", "length_ang": 1.812, "bond_order": 0.69, "charge": -0.81, "hydrogen_bonds_accepted": 1, "angle_from_the_leaving_atom": 95}, {"atoms": "Ge2–O4", "group": "OH", "length_ang": 1.784, "bond_order": 0.77, "charge": -0.85, "hydrogen_bonds_accepted": 0, "angle_from_the_leaving_atom": 97}, {"atoms": "Ge2–O7", "group": "OH₂", "length_ang": 2.07, "bond_order": 0.35, "charge": -0.68, "hydrogen_bonds_accepted": 0, "angle_from_the_leaving_atom": 179}]}, {"point": "saddle 2", "what": "Between the two ends of its descents, H13 moves from O8 to O6 and H19 moves from O1 to O8.", "unstable_mode_per_cm": "542i", "that_mode_mostly_changes": ["O6–H13", "O8–H13"], "free_energy_at_25_C_kJ_per_mol": {"ωB97M-V": 69.3, "PBE0-D3(BJ)": 61.3, "r²SCAN-D4": 49.7, "LC-ωPBE-D3(BJ)": 71.0, "ωB97M-V in C-PCM": 80.6}, "energy_without_thermal_terms_by_ωB97M-V_kJ_per_mol": -0.5, "note": "By ωB97M-V, with the thermal terms, it lies under a neighbouring minimum, and so is no barrier from that side.", "centre": "Ge2", "centre's_charge": 1.64, "centre's_neighbours": [{"atoms": "Ge2–Cl5", "group": "Cl, which leaves", "length_ang": 2.415, "bond_order": 0.55, "charge": -0.55, "hydrogen_bonds_accepted": 0}, {"atoms": "Ge2–O1", "group": "OH", "length_ang": 1.864, "bond_order": 0.58, "charge": -0.81, "hydrogen_bonds_accepted": 1, "angle_from_the_leaving_atom": 178}, {"atoms": "Ge2–O3", "group": "OH", "length_ang": 1.808, "bond_order": 0.7, "charge": -0.82, "hydrogen_bonds_accepted": 1, "angle_from_the_leaving_atom": 89}, {"atoms": "Ge2–O4", "group": "OH", "length_ang": 1.835, "bond_order": 0.64, "charge": -0.78, "hydrogen_bonds_accepted": 1, "angle_from_the_leaving_atom": 88}, {"atoms": "Ge2–O9", "group": "OH", "length_ang": 1.792, "bond_order": 0.76, "charge": -0.86, "hydrogen_bonds_accepted": 0, "angle_from_the_leaving_atom": 90}], "other_changing_bonds": [{"atoms": "O1–H19", "length_ang": 1.419, "bond_order": 0.25}, {"atoms": "O6–H13", "length_ang": 1.263, "bond_order": 0.37}, {"atoms": "O8–H13", "length_ang": 1.161, "bond_order": 0.47}, {"atoms": "O8–H19", "length_ang": 1.068, "bond_order": 0.58}]}, {"point": "intermediate 2", "what": "an adduct", "molecules": "GeH₄O₄Cl⁻ + 2 H₃O⁺ + H₂O", "free_energy_at_25_C_kJ_per_mol": {"ωB97M-V": 71.5, "PBE0-D3(BJ)": 65.8, "r²SCAN-D4": 55.9, "LC-ωPBE-D3(BJ)": 75.6, "ωB97M-V in C-PCM": 81.7}, "energy_without_thermal_terms_by_ωB97M-V_kJ_per_mol": -8.2, "centre": "Ge2", "centre's_charge": 1.64, "centre's_neighbours": [{"atoms": "Ge2–Cl5", "group": "Cl, which leaves", "length_ang": 2.442, "bond_order": 0.52, "charge": -0.56, "hydrogen_bonds_accepted": 0}, {"atoms": "Ge2–O1", "group": "OH", "length_ang": 1.843, "bond_order": 0.62, "charge": -0.85, "hydrogen_bonds_accepted": 1, "angle_from_the_leaving_atom": 176}, {"atoms": "Ge2–O3", "group": "OH", "length_ang": 1.792, "bond_order": 0.76, "charge": -0.86, "hydrogen_bonds_accepted": 0, "angle_from_the_leaving_atom": 89}, {"atoms": "Ge2–O4", "group": "OH", "length_ang": 1.829, "bond_order": 0.65, "charge": -0.8, "hydrogen_bonds_accepted": 1, "angle_from_the_leaving_atom": 87}, {"atoms": "Ge2–O9", "group": "OH", "length_ang": 1.823, "bond_order": 0.66, "charge": -0.79, "hydrogen_bonds_accepted": 1, "angle_from_the_leaving_atom": 87}]}, {"point": "saddle 3", "what": "Between the two ends of its descents, Ge2–Cl5 breaks.", "unstable_mode_per_cm": "82i", "that_mode_mostly_changes": ["Ge2–Cl5"], "free_energy_at_25_C_kJ_per_mol": {"ωB97M-V": 77.4, "PBE0-D3(BJ)": 76.3, "r²SCAN-D4": 69.9, "LC-ωPBE-D3(BJ)": 82.7, "ωB97M-V in C-PCM": 89.4}, "energy_without_thermal_terms_by_ωB97M-V_kJ_per_mol": 1.4, "centre": "Ge2", "centre's_charge": 1.72, "centre's_neighbours": [{"atoms": "Ge2–Cl5", "group": "Cl, which leaves", "length_ang": 2.82, "bond_order": 0.25, "charge": -0.73, "hydrogen_bonds_accepted": 0}, {"atoms": "Ge2–O1", "group": "OH", "length_ang": 1.774, "bond_order": 0.79, "charge": -0.86, "hydrogen_bonds_accepted": 0, "angle_from_the_leaving_atom": 81}, {"atoms": "Ge2–O3", "group": "OH", "length_ang": 1.783, "bond_order": 0.75, "charge": -0.88, "hydrogen_bonds_accepted": 0, "angle_from_the_leaving_atom": 174}, {"atoms": "Ge2–O4", "group": "OH", "length_ang": 1.808, "bond_order": 0.68, "charge": -0.8, "hydrogen_bonds_accepted": 1, "angle_from_the_leaving_atom": 79}, {"atoms": "Ge2–O9", "group": "OH", "length_ang": 1.802, "bond_order": 0.69, "charge": -0.79, "hydrogen_bonds_accepted": 1, "angle_from_the_leaving_atom": 79}]}, {"point": "the products' complex", "molecules": "GeH₄O₄ + Cl⁻ + 2 H₃O⁺ + H₂O", "energy_without_thermal_terms_by_ωB97M-V_kJ_per_mol": -23.9, "centre": "Ge2", "centre's_charge": 1.82, "centre's_neighbours": [{"atoms": "Ge2–Cl5", "group": "Cl, which leaves", "length_ang": 4.113, "bond_order": 0, "charge": -0.69, "hydrogen_bonds_accepted": 3}, {"atoms": "Ge2–O1", "group": "OH", "length_ang": 1.794, "bond_order": 0.71, "charge": -0.81, "hydrogen_bonds_accepted": 1}, {"atoms": "Ge2–O3", "group": "OH", "length_ang": 1.759, "bond_order": 0.82, "charge": -0.86, "hydrogen_bonds_accepted": 0}, {"atoms": "Ge2–O4", "group": "OH", "length_ang": 1.759, "bond_order": 0.83, "charge": -0.85, "hydrogen_bonds_accepted": 0}, {"atoms": "Ge2–O8", "group": "OH", "length_ang": 1.794, "bond_order": 0.71, "charge": -0.81, "hydrogen_bonds_accepted": 1}]}], "barrier": {"range_over_the_methods_kJ_per_mol": 19.5, "by_ωB97M-V_it_runs": "from the separate reactants to saddle 3", "its_parts_by_ωB97M-V_kJ_per_mol": {"energy_in_a_vacuum": 110.5, "the_continuum": -109.1, "zero_point_energy": 15.3, "thermal_enthalpy": -7.8, "minus_T_times_entropy": 68.6}, "the_same_rise_by_the_structures'_B3LYP-D4_kJ_per_mol": 79.2}, "rates": [{"barrier_by_ωB97M-V_kJ_per_mol": 77.4, "log10_of_the_rate_per_second_with_1_mol_per_L_of_etchant": {"ωB97M-V": -0.8, "PBE0-D3(BJ)": -0.6, "r²SCAN-D4": 0.6, "LC-ωPBE-D3(BJ)": -1.7, "ωB97M-V in C-PCM": -2.9}, "log10_of_the_dilute_rate_constant_from_the_separate_reactants_by_ωB97M-V_L_per_mol_s": -0.8}, {"celsius": 80, "barrier_by_ωB97M-V_kJ_per_mol": 90.0, "log10_of_the_rate_per_second_with_1_mol_per_L_of_etchant": {"ωB97M-V": -0.4, "PBE0-D3(BJ)": -0.3, "r²SCAN-D4": 0.7, "LC-ωPBE-D3(BJ)": -1.2, "ωB97M-V in C-PCM": -2.2}}, {"celsius": 160, "barrier_by_ωB97M-V_kJ_per_mol": 108.3, "log10_of_the_rate_per_second_with_1_mol_per_L_of_etchant": {"ωB97M-V": -0.1, "PBE0-D3(BJ)": 0.0, "r²SCAN-D4": 0.8, "LC-ωPBE-D3(BJ)": -0.7, "ωB97M-V in C-PCM": -1.5}}], "another_path": {"mechanism": "associative: the centre takes a new group, and the bond breaks afterwards", "points": ["the reactants' complex", {"point": "saddle 4", "what": "Between the two ends of its descents, Ge2–O9 forms and H16 moves from O7 to O4.", "unstable_mode_per_cm": "427i", "that_mode_mostly_changes": ["O7–H16", "O4–H16"], "free_energy_at_25_C_kJ_per_mol": {"ωB97M-V": 48.8, "PBE0-D3(BJ)": 49.3, "r²SCAN-D4": 42.4, "LC-ωPBE-D3(BJ)": 52.4, "ωB97M-V in C-PCM": 54.8}, "energy_without_thermal_terms_by_ωB97M-V_kJ_per_mol": -13.0, "centre": "Ge2", "centre's_charge": 1.62, "centre's_neighbours": [{"atoms": "Ge2–Cl5", "group": "Cl, which leaves", "length_ang": 2.222, "bond_order": 0.76, "charge": -0.42, "hydrogen_bonds_accepted": 0}, {"atoms": "Ge2–O1", "group": "OH", "length_ang": 1.779, "bond_order": 0.79, "charge": -0.85, "hydrogen_bonds_accepted": 0, "angle_from_the_leaving_atom": 94}, {"atoms": "Ge2–O3", "group": "OH", "length_ang": 1.777, "bond_order": 0.79, "charge": -0.85, "hydrogen_bonds_accepted": 0, "angle_from_the_leaving_atom": 95}, {"atoms": "Ge2–O4", "group": "OH₂", "length_ang": 1.83, "bond_order": 0.62, "charge": -0.74, "hydrogen_bonds_accepted": 0, "angle_from_the_leaving_atom": 97}, {"atoms": "Ge2–O9", "group": "OH₂", "length_ang": 2.21, "bond_order": 0.28, "charge": -0.71, "hydrogen_bonds_accepted": 0, "angle_from_the_leaving_atom": 179}], "other_changing_bonds": [{"atoms": "O4–H16", "length_ang": 1.173, "bond_order": 0.45}, {"atoms": "O7–H16", "length_ang": 1.244, "bond_order": 0.38}]}, {"point": "intermediate 3", "what": "an adduct", "molecules": "GeH₆O₄Cl⁺ + 3 H₂O", "free_energy_at_25_C_kJ_per_mol": {"ωB97M-V": 42.9, "PBE0-D3(BJ)": 44.2, "r²SCAN-D4": 36.4, "LC-ωPBE-D3(BJ)": 47.2, "ωB97M-V in C-PCM": 42.9}, "energy_without_thermal_terms_by_ωB97M-V_kJ_per_mol": -23.6, "centre": "Ge2", "centre's_charge": 1.63, "centre's_neighbours": [{"atoms": "Ge2–Cl5", "group": "Cl, which leaves", "length_ang": 2.281, "bond_order": 0.69, "charge": -0.45, "hydrogen_bonds_accepted": 0}, {"atoms": "Ge2–O1", "group": "OH", "length_ang": 1.779, "bond_order": 0.78, "charge": -0.85, "hydrogen_bonds_accepted": 0, "angle_from_the_leaving_atom": 96}, {"atoms": "Ge2–O3", "group": "OH₂", "length_ang": 1.85, "bond_order": 0.58, "charge": -0.71, "hydrogen_bonds_accepted": 0, "angle_from_the_leaving_atom": 94}, {"atoms": "Ge2–O4", "group": "OH", "length_ang": 1.78, "bond_order": 0.78, "charge": -0.85, "hydrogen_bonds_accepted": 0, "angle_from_the_leaving_atom": 96}, {"atoms": "Ge2–O6", "group": "OH₂", "length_ang": 2.012, "bond_order": 0.39, "charge": -0.68, "hydrogen_bonds_accepted": 0, "angle_from_the_leaving_atom": 180}]}, {"point": "saddle 5", "what": "Between the two ends of its descents, Ge2–Cl5 breaks, H19 moves from O8 to O7 and H20 moves from O1 to O9.", "unstable_mode_per_cm": "105i", "that_mode_mostly_changes": ["Ge2–Cl5"], "free_energy_at_25_C_kJ_per_mol": {"ωB97M-V": 82.1, "PBE0-D3(BJ)": 79.4, "r²SCAN-D4": 72.1, "LC-ωPBE-D3(BJ)": 87.6, "ωB97M-V in C-PCM": 94.6}, "energy_without_thermal_terms_by_ωB97M-V_kJ_per_mol": 8.9, "centre": "Ge2", "centre's_charge": 1.75, "centre's_neighbours": [{"atoms": "Ge2–Cl5", "group": "Cl, which leaves", "length_ang": 2.896, "bond_order": 0.23, "charge": -0.71, "hydrogen_bonds_accepted": 1}, {"atoms": "Ge2–O1", "group": "OH", "length_ang": 1.807, "bond_order": 0.68, "charge": -0.8, "hydrogen_bonds_accepted": 1, "angle_from_the_leaving_atom": 174}, {"atoms": "Ge2–O3", "group": "OH", "length_ang": 1.761, "bond_order": 0.83, "charge": -0.84, "hydrogen_bonds_accepted": 0, "angle_from_the_leaving_atom": 79}, {"atoms": "Ge2–O4", "group": "OH", "length_ang": 1.762, "bond_order": 0.82, "charge": -0.84, "hydrogen_bonds_accepted": 0, "angle_from_the_leaving_atom": 79}, {"atoms": "Ge2–O8", "group": "OH₂", "length_ang": 1.851, "bond_order": 0.58, "charge": -0.7, "hydrogen_bonds_accepted": 0, "angle_from_the_leaving_atom": 87}], "other_changing_bonds": [{"atoms": "O1–H20", "length_ang": 1.467, "bond_order": 0.22}, {"atoms": "O7–H19", "length_ang": 1.404, "bond_order": 0.26}, {"atoms": "O8–H19", "length_ang": 1.074, "bond_order": 0.56}, {"atoms": "O9–H20", "length_ang": 1.049, "bond_order": 0.6}]}, "the products' complex"], "barrier_at_25_C_kJ_per_mol": {"ωB97M-V": 82.1, "PBE0-D3(BJ)": 79.4, "r²SCAN-D4": 72.1, "LC-ωPBE-D3(BJ)": 87.6, "ωB97M-V in C-PCM": 94.6}}, "net_reaction": {"about": "That bond's reaction with the neutral reagent, between separate molecules in the continuum with no explicit water, each at 1 mol/L but for water, which is pure. Against eight measured equilibria, ωB97M-V's net reactions are 28 kJ/mol (109%) too favourable for the four in which HF replaces a borate's OH, and 6 (47%) off on average for the rest.", "smiles": "O + [OH][Ge]([OH])([OH])[Cl] >> Cl + [OH][Ge]([OH])([OH])[OH]", "free_energy_at_25_C_kJ_per_mol": {"ωB97M-V": 26.3, "PBE0-D3(BJ)": 31.4, "r²SCAN-D4": 27.3, "LC-ωPBE-D3(BJ)": 24.9, "ωB97M-V in C-PCM": 21.9}, "energy_without_thermal_terms_by_ωB97M-V_kJ_per_mol": 39.6}, "other_saddles_or_held_points": {"about": "These are the structures' own B3LYP-D4 energies, with no thermal terms, above the reactants' complex. None is on the paths above.", "list": [{"between": ["the products' complex", "intermediate 1"], "is_a_saddle": true, "energy_kJ_per_mol": 54.6, "changing_bonds_ang": ["Ge–Cl 2.94", "O–H 1.46", "O–H 1.05"]}]}, "starts_in_the_search": 9852, "series": ["Ge(OH)₃ bound to a bridge or a halogen, in which what changes is the group that leaves", "Ge(OH)₃–Cl with each etchant"], "structures_ang": {"the separate cluster": ["O 0.590 1.147 -1.328", "Ge 0.147 0.067 -0.007", "O 0.781 -1.487 -0.559", "O -1.613 0.130 0.190", "Cl 1.104 0.650 1.852", "H 0.267 2.055 -1.202", "H 0.659 -2.202 0.088", "H -1.935 -0.360 0.966"], "the reactants' complex": ["O 1.414 -1.051 -1.425", "Ge 1.386 0.726 -1.374", "O 1.890 1.188 0.264", "O -0.164 1.469 -1.716", "Cl 2.772 1.537 -2.817", "O 0.380 -2.392 0.747", "O -2.363 0.097 -0.835", "O 0.008 1.324 2.251", "O -1.358 -0.675 1.469", "H 1.173 -1.423 -2.291", "H 2.732 0.793 0.548", "H -0.942 0.943 -1.397", "H 0.811 -1.969 -0.033", "H -0.469 2.166 2.193", "H 1.087 -2.511 1.402", "H -2.638 -0.632 -1.416", "H -3.139 0.678 -0.765", "H 0.712 1.369 1.560", "H -0.841 0.155 1.811", "H -1.802 -0.402 0.606", "H -0.650 -1.388 1.218"], "saddle 1": ["O 1.535 0.309 -1.065", "Ge 0.444 -0.946 -1.692", "O -0.650 -1.596 -0.430", "O -0.286 -0.703 -3.283", "Cl 1.845 -2.556 -2.103", "O -1.428 1.643 1.620", "O -1.076 1.175 -1.150", "O -0.209 -0.626 1.956", "O 2.236 -0.073 1.590", "H 1.064 1.161 -1.030", "H -0.771 -2.561 -0.490", "H -0.924 0.030 -3.295", "H -2.329 1.708 1.979", "H -0.962 2.433 1.943", "H -0.689 0.268 1.923", "H -1.257 1.337 -0.198", "H -1.935 1.269 -1.589", "H 0.810 -0.420 1.896", "H -0.429 -1.075 1.079", "H 2.172 0.047 0.613", "H 2.838 -0.822 1.725"], "intermediate 1": ["O 1.486 0.469 -0.978", "Ge 0.176 -0.605 -1.571", "O -0.741 -1.547 -0.324", "O -0.526 -0.421 -3.200", "Cl 1.621 -2.285 -2.075", "O -1.369 1.728 1.445", "O -1.119 0.949 -1.126", "O -0.267 -0.572 2.045", "O 2.185 -0.112 1.631", "H 1.188 1.391 -0.899", "H -0.495 -2.488 -0.347", "H -0.157 -1.076 -3.814", "H -2.279 1.892 1.743", "H -0.871 2.533 1.664", "H -0.700 0.335 1.963", "H -1.227 1.232 -0.175", "H -2.012 0.848 -1.495", "H 0.761 -0.411 1.964", "H -0.514 -1.038 1.178", "H 2.104 0.070 0.664", "H 2.756 -0.894 1.706"], "saddle 2": ["O 0.450 1.094 1.014", "Ge 0.757 1.198 -0.821", "O -1.027 1.160 -1.111", "O 1.671 -0.393 -0.821", "Cl 1.100 1.282 -3.211", "O -2.573 -0.565 0.187", "O 1.023 -2.325 0.580", "O -0.824 -0.873 1.817", "O 1.687 2.718 -0.631", "H 1.251 1.283 1.529", "H -1.217 1.206 -2.063", "H 1.956 -0.648 -1.715", "H -1.743 -0.774 1.116", "H -3.367 -0.124 0.533", "H -2.084 0.116 -0.365", "H 0.276 -1.978 1.149", "H 1.311 -1.503 -0.055", "H -1.079 -0.858 2.755", "H -0.253 -0.003 1.576", "H 0.663 -3.042 0.025", "H 2.022 3.027 -1.489"], "intermediate 2": ["O 0.451 1.018 1.061", "Ge 0.820 1.180 -0.737", "O 1.806 2.659 -0.511", "O 1.662 -0.441 -0.822", "Cl 1.166 1.357 -3.148", "O -2.636 -0.256 0.037", "O 0.699 -2.459 0.319", "O -0.920 -1.080 1.720", "O -0.967 1.249 -1.090", "H 1.243 1.162 1.602", "H 2.157 2.972 -1.361", "H 1.969 -0.634 -1.724", "H -3.354 0.271 0.434", "H -1.977 0.399 -0.453", "H -2.077 -0.664 0.799", "H 0.024 -2.043 0.973", "H 1.386 -2.916 0.838", "H -1.096 -1.219 2.665", "H -0.368 -0.236 1.617", "H 1.141 -1.640 -0.173", "H -1.128 1.321 -2.046"], "saddle 3": ["O 1.977 2.692 -0.786", "Ge 0.914 1.286 -0.588", "O 0.625 1.233 1.171", "O 1.663 -0.336 -0.867", "Cl 1.117 1.264 -3.401", "O -2.548 0.003 0.076", "O 0.795 -2.350 0.353", "O -1.215 -1.471 1.743", "O -0.820 1.442 -1.055", "H 2.184 2.801 -1.732", "H 1.448 1.202 1.684", "H 1.788 -0.472 -1.826", "H -3.181 0.573 0.551", "H -1.845 0.613 -0.401", "H -2.059 -0.573 0.763", "H 0.017 -2.038 0.932", "H 1.494 -2.688 0.944", "H -0.891 -0.925 2.482", "H -1.749 -2.176 2.150", "H 1.172 -1.517 -0.163", "H -0.887 1.438 -2.030"], "the products' complex": ["O -1.103 -1.152 1.072", "Ge -2.056 -0.315 -0.197", "O -1.786 -0.987 -1.800", "O -3.796 -0.416 0.038", "Cl 1.334 -0.917 -2.447", "O 1.053 1.618 -0.808", "O 2.462 0.823 1.259", "O -1.393 1.343 -0.026", "O 1.403 -1.465 0.530", "H -1.495 -1.998 1.349", "H -0.832 -0.988 -2.053", "H -4.082 -0.073 0.902", "H 0.081 1.566 -0.490", "H 1.636 1.427 -0.002", "H 2.193 1.165 2.129", "H 0.418 -1.378 0.792", "H 3.429 0.917 1.220", "H 1.182 0.838 -1.437", "H -1.952 2.020 -0.445", "H 1.430 -1.384 -0.477", "H 1.874 -0.644 0.891"], "saddle 4": ["O 0.799 1.804 1.587", "Ge -0.718 1.457 0.726", "O -1.507 2.504 -0.473", "O -1.217 -0.303 0.702", "Cl -2.022 2.071 2.417", "O -2.035 -1.187 -1.583", "O 0.416 -1.921 1.446", "O 2.242 -1.190 -0.355", "O 0.547 0.837 -0.976", "H 1.577 1.614 1.039", "H -1.169 2.352 -1.371", "H -1.550 -0.628 -0.209", "H 1.199 -1.736 0.856", "H -2.993 -1.088 -1.703", "H -1.637 -0.677 -2.307", "H -0.434 -1.082 1.098", "H 0.703 -1.743 2.358", "H 3.115 -0.893 -0.047", "H 2.423 -1.835 -1.058", "H 1.082 1.548 -1.366", "H 1.181 0.094 -0.782"], "intermediate 3": ["O -0.696 1.846 2.167", "Ge 0.218 1.175 0.795", "O 0.216 -0.674 0.709", "O 0.684 2.038 -0.690", "Cl 2.266 1.277 1.794", "O -1.584 1.091 -0.098", "O -0.319 -1.807 -1.433", "O -1.585 0.311 -2.613", "O 1.834 -2.198 1.966", "H -0.113 2.021 2.924", "H -0.006 -1.157 -0.221", "H 1.626 2.274 -0.678", "H -1.607 0.815 -1.066", "H -2.253 0.564 0.373", "H -0.750 -1.124 -2.002", "H 1.493 -2.420 2.848", "H 0.492 -2.068 -1.898", "H -2.454 0.194 -3.031", "H -1.084 0.894 -3.208", "H 0.905 -1.226 1.237", "H 2.717 -1.825 2.126"], "saddle 5": ["O -0.894 -1.818 0.952", "Ge 0.694 -0.993 0.699", "O 1.464 -1.230 2.265", "O 1.070 -1.753 -0.845", "Cl 3.347 0.053 0.198", "O -1.706 1.016 -1.361", "O 1.729 2.604 0.700", "O 0.096 0.751 0.527", "O -2.663 -1.318 -0.760", "H -1.247 -1.723 1.852", "H 2.379 -0.890 2.222", "H 1.937 -1.431 -1.155", "H -2.366 -0.405 -1.098", "H -2.318 1.766 -1.259", "H -1.319 1.108 -2.249", "H 2.529 2.065 0.494", "H 1.648 3.246 -0.027", "H -0.585 0.906 -0.206", "H 0.769 1.585 0.589", "H -1.953 -1.591 -0.037", "H -2.611 -1.950 -1.501"]}, "run_times": ["search by a learned potential (OrbMol-v2) plus a model of solvation, 2 runs (13 to 21 atoms): 310 to 881 s each on 16 vCPUs (AMD EPYC).", "convergence of saddles, with the descents to their ends, by B3LYP-D4 in C-PCM water, in PySCF, 6 runs (21 atoms): 394 to 502 s each on 8 vCPUs (AMD EPYC, Intel Xeon).", "relaxation of the lowest candidates by B3LYP-D4 in C-PCM water, in PySCF, 5 runs (21 atoms): 314 to 397 s each on 8 vCPUs (AMD EPYC, Intel Xeon).", "vibrations by B3LYP-D4 in C-PCM water, in PySCF, 10 runs (21 atoms): 376 to 546 s each on 16 vCPUs (AMD EPYC, Intel Xeon).", "def2-TZVPD single points in PySCF, in four functionals in SMD water, and in ωB97M-V also in C-PCM and a vacuum, 16 runs (2 to 21 atoms): 9 to 619 s each on 4 vCPUs (AMD EPYC, Intel Xeon).", "search by a learned potential (OrbMol-v2) plus a model of solvation, 4 runs (2 to 9 atoms): 9 to 198 s each on 4 vCPUs (AMD EPYC, Intel Xeon).", "relaxation of the lowest candidates by B3LYP-D4 in C-PCM water, in PySCF, 5 runs (2 to 13 atoms): 16 to 107 s each on 4 vCPUs (AMD EPYC, Intel Xeon).", "vibrations by B3LYP-D4 in C-PCM water, in PySCF, 5 runs (2 to 13 atoms): 7 to 149 s each on 4 vCPUs (AMD EPYC, Intel Xeon)."]}